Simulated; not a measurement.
{"formula": "NiRh4Ir", "space_group": "Cmc2_1", "property": "magnetic ground state among collinear orders", "method": {"name": "r²SCAN", "program": "dft", "known_error": "On metals of V to Ni other than oxides and halides in our tests, it told rightly whether a magnet has a net moment or is an antiferromagnet in 82 of 96, made strong magnets' net moments 14% too large on average, and gave moments to 13 of 22 that have no magnetic order. Its competing phases and elements may have used any of our builds. Put on one zero, their energies agreed within 0.13 meV per atom in nine of ten, but about one magnetic run in fifty ended in another state."}, "notes": ["The moments are spins alone, and a site's is that within a sphere whose radius is about 0.4 of its atom's shortest bond.", "A label such as Rh1 counts that element's sites, in the structure's order.", "The values with spin–orbit coupling rest on a further run, with no atom moved and the spins started along c. All the others leave it out.", "Moments that are too large can reverse the polarisation's sign, as they do in iron.", "In our tests r²SCAN made most magnetic metals' net moments too large, a few by over half. A weak moment can be several times too large, and even a large one may not be real."], "caution": "Some of these results are doubtful; see the notes after them.", "structure": {"cell": {"a": 2.681, "b": 13.899, "c": 8.653}, "sites": [["Ni", "4a", 0, 0.1669, 0], ["Rh", "4a", 0, 0.0564, 0.2438], ["Rh", "4a", 0, 0.169, 0.4973], ["Rh", "4a", 0, 0.3864, 0.2524], ["Rh", "4a", 0, 0.4987, 0.4955], ["Ir", "4a", 0, 0.2777, 0.747]], "relaxed_in": "r²SCAN", "starting_structure": "a calculated one from the Alexandria database"}, "values": {"magnetic_order": "ferromagnetic", "kind_of_order_is_decided_in_this_method": false, "net_moment_μB_per_formula_unit": 2.41, "magnetisation_T": 0.35, "site_moments_μB": {"Ni": 0.94, "Rh1": 0.21, "Rh2": 0.39, "Rh3": 0.26, "Rh4": 0.45, "Ir": 0.26}, "spin_polarisation_at_fermi_level_percent": -2, "with_spin_orbit": {"sizes_of_spin_moments_μB": {"Ni": 0.91, "Rh": {"from": 0.22, "to": 0.42}, "Ir": 0.23}, "net_spin_moment_μB_per_formula_unit": 2.3}, "without_it_on_the_same_k_points": {"sizes_of_spin_moments_μB": {"Ni": 0.94, "Rh": {"from": 0.23, "to": 0.46}, "Ir": 0.28}, "net_spin_moment_μB_per_formula_unit": 2.49}, "list_of_orders": [{"order": "parallel spins", "energy_meV_per_magnetic_atom": 0}, {"order": "spins opposed in none of the Ni–Ni pairs at 2.68 Å, all of the Rh2–Rh4 pairs at 2.72 Å, none of the Ni–Rh2 pairs at 4.31 Å, 1/3 of the Ni–Rh4 pairs at 4.64 Å and 1/3 of the Ni–Ni pairs at 6.34 Å (0.2 μB on Rh)", "energy_meV_per_magnetic_atom": 9.5}, {"order": "spins opposed in none of the Ni–Ni pairs at 2.68 Å, 1/3 of the Ni–Rh4 pairs at 4.64 Å and 2/3 of the Ni–Ni pairs at 6.34 Å (0.3 μB on only half of the Rh)", "energy_meV_per_magnetic_atom": 17.7}]}, "ground_state": {"method": "r²SCAN", "program": "dft", "energy_above_hull_meV_per_atom": 49}, "notes_on_the_results": {"notes": ["By their coarse meshes of k-points, the list's energies can be several meV off.", "The polarisation is averaged over about 0.1 eV, and is negative since it favours the minority spin.", "The magnetic order is undecided, since the lowest states are too close to rank with confidence. One of them has opposed spins and no net moment, and the values are for another.", "This is the lowest state found from 27 collinear starts. The list's distances and energies, per Ni, are from rougher runs with fewer k-points, on the structure relaxed from parallel spins. With the two compared states relaxed and with the full k-points, the best other state lies 2.3 meV per Ni higher. The list leaves out further states, from +28 up."]}}